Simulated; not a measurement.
{"formula": "La3Au2", "space_group": "I4/mmm", "property": "Bader charges", "method": {"name": "r²SCAN, with Bader's analysis of the density", "program": "our DFT code", "known_error": "In our tests on over 100 crystals, our DFT code's and VASP's mean charges of an element differed by 0.01 e in the median, and by about 0.3 e at most, in perchlorates, where our DFT code's match a calculation with all the electrons."}, "notes": ["Sites are numbered by element in the order of the structure's list, and are given only where an element's atoms differ by 0.05 e or more.", "A Bader charge is not an oxidation state: in a salt it's usually smaller, and in an alloy it also counts how the atoms share the space.", "Our own script averages the atoms' charges, and gives any maximum of the density on a bond between two like atoms of a non-metal or metalloid to those atoms.", "Electrons between the atoms, as in an electride, count as an atom's unless the density has a maximum there.", "The values leave out spin–orbit coupling.", "The remaining notes are on the crystal's structure and ground state.", "r²SCAN can give a metal moments that are too large, or that the real one lacks, and can choose the wrong order."], "caution": "The crystal's structure or ground state is in some doubt; see the notes after the results.", "values": {"mean_charges_e": {"La": 1.09, "Au": -1.62}, "charges_of_unlike_sites_e": {"La1": 1.49, "La2": 0.89}, "mean_basin_volumes_Å3": {"La": 27.4, "Au": 32.5}}, "structure": {"cell": {"a": 3.81, "c": 20.286}, "sites": [["La", "2a", 0, 0, 0], ["La", "4e", 0, 0, 0.1802], ["Au", "4e", 0, 0, 0.405]], "relaxed_in": "r²SCAN", "starting_structure": "a calculated one from the Alexandria database"}, "ground_state": {"method": "r²SCAN", "program": "our DFT code", "energy_above_hull_meV_per_atom": 60, "magnetic_order": "antiferromagnetic"}, "notes_on_the_results": {"notes": ["The remaining notes are on the crystal's structure and ground state.", "Another structure of this formula, one built by analogy with a form of Y₃Au₂, in space group P4/mbm, lies 24 meV per atom below the crystal."]}, "run_times": {"this_property": ["Our DFT code, r²SCAN single point with Bader charges (10 atoms, 392 k-points, spin-polarised): 40 s on 16 vCPUs (AMD EPYC)."]}}